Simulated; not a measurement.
{"formula": "Pr3CBr5", "space_group": "P-1", "property": "relaxed structure and formation energy", "method": {"name": "r²SCAN+rVV10", "program": "our DFT code", "known_error": "On compounds with a large volume per atom in our tests, it missed measured formation enthalpies by 0.06 eV per atom and volumes by 1.7% on average. Its competing phases and elements may have used any of our builds. Put on one zero, their energies agreed within 0.13 meV per atom in nine of ten, but about one magnetic run in fifty ended in another state."}, "notes": ["The hull is built from a list of measured and predicted phases of these elements, in the same method. Most of those were relaxed by a learned potential and then loosely by DFT, which in a few left the potential's cell as it was.", "A label such as Pr1 counts that element's sites, in the structure's order.", "The formation energy is relative to double hcp Pr, graphite and solid Br₂.", "Pr is calculated as trivalent, with its 4f electrons held in the core, so their moment and levels are left out. Its PAW file is pslibrary's, regenerated with an added f projector that was set by agreement with VASP.", "Holding 4f in the core leaves false steps in formation energy from one lanthanide to the next. The energy above the hull mostly cancels these steps. A frozen 4f shell overstates the lanthanides' contraction. In our r²SCAN tests against measured cells, insulators' volumes were typically 2% too large with Pr or Nd and 1 to 2% too small with Dy to Tm, against 0.5% too large with Y, La or Lu."], "caution": "Some of these results are doubtful; see the notes after them.", "values": {"formation_energy_eV_per_atom": -1.812, "energy_above_hull_meV_per_atom": 0, "band_gap_eV": 0.56, "gap_is_direct": false, "least_direct_gap_eV": 0.61, "density_g_per_cm3": 4.99, "volume_Å3_per_atom": 30.85, "magnetic_order_without_4f_moments": "none", "dimensions_of_bonding": 3, "is_polar": false, "nearest_neighbours_Å": {"C–C": 1.4, "Pr–C": 2.33, "Pr–Br": 2.89}, "neighbours": {"Pr1 and Pr2": "2 C at 2.61 to 2.64 Å (31° apart), 5 Br at 2.94 to 3.16 Å and 2 Pr at 3.55 to 3.60 Å", "Pr3": "1 C at 2.33 Å and 5 Br at 2.89 to 3.14 Å [PrCBr₅ octahedron, angles 82 to 97°]", "C": "1 C at 1.40 Å and 5 Pr (1 at 2.33 and 4 at 2.61 to 2.64 Å)", "Br1, Br2 and Br3": "3 Pr at 2.94 to 3.15 Å", "Br4": "2 Pr at 2.89 and 2.95 Å (83° apart)", "Br5": "4 Pr at 3.09 to 3.16 Å"}, "lowest_mixture_of_other_formulas": [{"formula": "Pr10C4Br15", "space_group": "P-1", "share_of_atoms": 0.806, "formation_energy_eV_per_atom": -1.733, "structure_is_from": "the Materials Project"}, {"formula": "Pr2Br5", "space_group": "P2_1/m", "share_of_atoms": 0.194, "formation_energy_eV_per_atom": -2.112, "structure_is_from": "the Materials Project"}], "energy_above_that_mixture_meV_per_atom": -5}, "structure": {"cell": {"a": 7.6, "b": 9.065, "c": 9.129, "alpha": 108.37, "beta": 97.8, "gamma": 106.31}, "sites": [["Pr", "2i", 0.0243, 0.2129, 0.4151], ["Pr", "2i", 0.1121, 0.5416, 0.2637], ["Pr", "2i", 0.4003, 0.6598, 0.7061], ["C", "2i", 0.0932, 0.5347, 0.5464], ["Br", "2i", 0.0963, 0.8746, 0.3184], ["Br", "2i", 0.1668, 0.2202, 0.1296], ["Br", "2i", 0.2639, 0.5858, 0.9709], ["Br", "2i", 0.3623, 0.9829, 0.7865], ["Br", "2i", 0.4534, 0.3156, 0.5879]], "relaxed_in": "r²SCAN+rVV10", "before_relaxation": {"source": "a calculated one from the Materials Project", "space_group": "P-1", "cell": {"a": 7.681, "b": 9.14, "c": 9.23, "alpha": 108.16, "beta": 97.7, "gamma": 105.91}, "sites": [["Pr", "2i", 0.0268, 0.2159, 0.4159], ["Pr", "2i", 0.113, 0.5434, 0.2667], ["Pr", "2i", 0.3934, 0.6555, 0.7041], ["C", "2i", 0.0919, 0.5341, 0.5463], ["Br", "2i", 0.0922, 0.8734, 0.3213], ["Br", "2i", 0.1754, 0.2271, 0.1372], ["Br", "2i", 0.256, 0.5872, 0.9688], ["Br", "2i", 0.3537, 0.9751, 0.7832], ["Br", "2i", 0.4558, 0.3173, 0.5848]]}}, "notes_on_the_results": {"notes": ["DFT reaches this structure both by itself and after a learned potential has taken the relaxation's first steps. No distortion of lower symmetry was looked for, except any that an order of spins or orbitals brings, so the crystal may be unstable against one.", "With a gap as narrow as this crystal's, r²SCAN+rVV10 can put the wrong valley lowest, as it does in Ge.", "Through its 2 C and 5 Br, Pr1 shares faces with 2 Pr, edges with 5 Pr, and corners with 2 Pr. Through its 2 C and 5 Br, Pr2 shares faces with 2 Pr, edges with 5 Pr, and corners with 3 Pr. Through its 1 C and 5 Br, Pr3 shares edges with 7 Pr, and a corner with 1 Pr (Pr–Br–Pr 174°).", "Learned potentials relaxed some other structures of this formula and put them higher, and DFT didn't calculate them, so one may still be lower.", "No moments survive from a start with parallel spins.", "The band gap is indirect, from the zone-boundary point k = (0.5, −0.5, 0) to the zone-boundary point k = (0.5, 0, 0). The least direct gap lies at the zone-boundary point k = (0.5, −0.5, 0). Here k is in the reciprocal axes of the conventional cell.", "At its size, the gap in r²SCAN+rVV10 is typically 20 to 40% too narrow, by our tests, and can be under half the real one."]}, "run_times": {"relaxation_and_ground_state": ["The learned potential PET-OMat, first guess at the structure, which DFT may not use (18 atoms): 8 s on 4 vCPUs (Intel Xeon).", "Our DFT code, r²SCAN+rVV10 single point, 5 runs (18 atoms): from 8 s (3×3×3 k-mesh, spin-polarised) to 16 s (96 k-points) on 16 vCPUs (AMD EPYC), summing to 61 s.", "Our DFT code, r²SCAN+rVV10 relaxation, 2 runs (18 atoms): 13 s (3×3×3 k-mesh, 5 steps) and 15 s (36 k-points, 6 steps) on 16 vCPUs (AMD EPYC).", "Our DFT code, r²SCAN+rVV10 single point with band energies, 3 runs (18 atoms, 48 k-points): from 10 s (bands at 15 k-points) to 20 s (bands at 156 k-points) on 16 vCPUs (AMD EPYC), summing to 44 s.", "Together these used 36 vCPU-minutes."]}}